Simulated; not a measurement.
{"property": "binding energies and charge levels of a defect pair", "host": "SiGe, ordered as zinc blende (the real alloy is random)", "formula": "SiGe", "space_group": "F-43m", "defect": "B on a site of Ge next to Ga on a site of Si", "symbol": "B_Ge–Ga_Si", "method": "The defects' values and the gaps are calculated by DFT, and not measured. The main ones are the hybrid HSE06's, with r²SCAN's beside them where those were obtained. The program is the DFT code, a plane-wave PAW code, at 420 eV, with one mean-value k-point in each supercell. In every functional the cell is held at r²SCAN's lattice, and the host's sites and the distances between them are r²SCAN's. At each charge r²SCAN relaxed many starts in the small cell (sites, bonds made or broken, spins and random moves), and the best of those in the main cell. HSE06 then relaxed the best few at the charges that might be stable, with further starts where a carrier might settle on one atom. In the main cell the lowest states' energies add r²SCAN's change from that k-point to a 2×2×2 mesh. Charged cells have Kumagai and Oba's correction (Phys. Rev. B 89, 195205), by our own code, with the static permittivity. Band edges are the perfect crystal's in the same functional, a hybrid's from a coarse mesh plus r²SCAN's change to a fine one, and they aren't shifted to the measured gap. As a check of the size, r²SCAN's lowest structures were relaxed again in the large cell. There is no spin–orbit coupling, dispersion term or vibrational energy. Each run's spin is collinear and fixed. Open shells with no net spin were tried only on dangling bonds in a covalent crystal, or where some moments had turned over by themselves. Holes on separate anions were mostly tried only with parallel spins, so their net spin is undecided.", "known_error": "Against 60 measured levels of pairs, most of them in Si and none a deep one in an oxide, this method's HSE06 missed by 0.09 eV on average and by at most 0.42, so close levels or spins may be in the wrong order, and 14 of the 60 came out metastable or at or beyond a band's edge. Against 18 measured binding energies HSE06 missed by 0.21 eV on average and by at most 0.74, nearly always binding too strongly. Other functionals' values weren't checked against measurements. Levels in wide-gap oxides and nitrides are probably less sure, since they move with the share of exact exchange. The large cell moved about 95% of r²SCAN's levels and bindings by 0.09 eV or less, though it tends to move a layered host's further. Searching 61 defects again, with three times the random moves, found a lower state in HSE06 for 5 of them, by 0.2 to 0.5 eV, and at 7 of 183 stable charges.", "definitions": "The two parts are nearest neighbours of their kinds of site, and an interstitial lies beside its partner or on an atom beside it. A binding energy is the separate parts' energy less the pair's, so it's positive where they attract. At a fixed charge the parts share it in the cheapest way that their counted states allow, which may leave a hole (h⁺) or an electron (e⁻) to the crystal. At a given Fermi level each has its own stable charge, and electrons come and go at that level. A neutral defect is the lowest of its neutral state and its charged ones with their carriers given to the crystal, at the band's edge or self-trapped. Each charge has the lowest sites, shape and spin that were found for it, so a level may join states on unlike sites. Levels are thermodynamic. Stable charges, structures and unlabelled values are HSE06's. A level at or just beyond an edge is of a localised state, and may lie inside the real gap, above all where HSE06's is too narrow. Another functional's values are for the same charges, from its own valence band, and may lie outside its own gap. They're left out where no such state was obtained in it, or its lowest isn't counted. A state isn't counted if a carrier has over 30% of its weight spread on the far half of the atoms, so shallow, hydrogen-like levels are missing, and such a donor or acceptor shows as charged across the gap. Nor is one in which the host breaks down at an extreme charge, by joining its anions with more holes than the parts bring or by further atoms leaving their sites, though most that have a milder charge's shape do count, as do most pairs with v_O at +2. Such states weren't searched in full. A state's energy is its cell's less the perfect cell's, with its electrons exchanged at the valence band's top and no reservoir for its atoms. Its nearest atoms are in Å from its middle. An atom's moment is the spin in its share of the cell, which can be a neighbour's dangling bond's. A small v is a vacancy.", "notes_with_values_in_HSE06_unless_they_name_another_method": [], "band_gap_eV": {"HSE06": 1.1, "r2SCAN": 0.77}, "binding_energies": {"at_fixed_charge": [{"reaction": "B_Ge(-1) + Ga_Si(-1) → B_Ge–Ga_Si(-2)", "binding_eV": {"HSE06": -0.36, "r2SCAN": -0.36, "r2SCAN_in_the_large_cell": -0.36}}], "by_fermi_level_in_HSE06": [{"fermi_level": "the valence band's top", "reaction": "B_Ge(-1) + Ga_Si(-1) → B_Ge–Ga_Si(-2)", "binding_eV": {"HSE06": -0.36}}, {"fermi_level": "mid-gap", "reaction": "B_Ge(-1) + Ga_Si(-1) → B_Ge–Ga_Si(-2)", "binding_eV": {"HSE06": -0.36}}, {"fermi_level": "the conduction band's bottom", "reaction": "B_Ge(-1) + Ga_Si(-1) → B_Ge–Ga_Si(-2)", "binding_eV": {"HSE06": -0.36}}], "between_neutral_defects_in_HSE06": {"binding_eV": {"HSE06": -0.36}, "with_their_carriers_in_the_crystal": ["B_Ge–Ga_Si(-2)", "B_Ge(-1)", "Ga_Si(-1)"]}, "further_apart_in_r2SCAN": {"charge": -2, "about": "Some pairings beyond nearest neighbours, on the nearest pair's kinds of site, each relaxed once at its spin, with no search. A negative energy means that it's bound more strongly.", "pairings": [{"sites_apart_Å": 4.6, "energy_above_the_nearest_pair_eV": {"r2SCAN": -0.1}}]}}, "stable_charges_in_HSE06": [-2], "charge_transition_levels": [], "parts_alone": {"B_Ge": {"stable_charges_in_HSE06": [-1], "charge_transition_levels": []}, "Ga_Si": {"stable_charges_in_HSE06": [-1], "charge_transition_levels": []}}, "states": [{"method": "HSE06, with r²SCAN's change to the finer mesh in its energy", "charge": -2, "stable_for_fermi_levels_eV": [0.0, 1.1], "net_spin_μB": 0, "structure": "One B lies on a 4-fold site of Ge, with 3 Si at 2.05 Å and 1 Ga at 2.15 Å. One Ga lies 0.38 Å from a 4-fold site of Si, with 1 B at 2.15 Å and 3 Ge at 2.48 Å. Those two atoms are 2.15 Å apart.", "energy_eV": {"HSE06": 994.638}, "of_which_Kumagai_Oba_correction_eV": 0.425, "nearest_atoms": ["B 0.62 -0.62 0.62", "Ga -0.62 0.62 -0.62", "Si -0.64 -1.76 1.76", "Si 1.76 0.64 1.76", "Si 1.76 -1.76 -0.64", "Ge -2.17 2.17 0.53", "Ge -2.17 -0.53 -2.17", "Ge 0.53 2.17 -2.17"]}], "search": {"charges_tried": [-4, -3, -2, -1, 0], "r2SCAN_relaxations_in_the_small_cell": 156, "r2SCAN_relaxations_in_the_main_cell": 6, "HSE06_relaxations": 1}, "host_crystal": {"lattice": "relaxed in r²SCAN", "primitive_cell_Å": ["2.7725 -2.7725 0.0000", "-2.7725 0.0000 -2.7724", "2.7725 2.7725 0.0000"], "atoms_Å": ["Ge 2.7725 2.7725 0.0000", "Si 1.3863 -1.3863 -1.3862"], "static_permittivity_in_r2SCAN_xx_yy_zz": [13.0, 13.0, 13.0], "supercells": {"small": {"atoms": 64, "nearest_image_Å": 11.1}, "main": {"atoms": 216, "nearest_image_Å": 16.6, "matrix": [[3, 6, 3], [3, 0, 3], [3, 0, -3]], "k_point": [0.23, -0.23, -0.25]}, "large": {"atoms": 512, "nearest_image_Å": 22.2}}}, "run_times": ["search of many r²SCAN relaxations, four at a time, in the small cell, 9 runs (64 atoms): 450 to 1,055 s each on 16 vCPUs (AMD EPYC).", "r²SCAN relaxation, in the main cell, 8 runs: 5 to 8 s each on one H100.", "HSE06 band edges, in the primitive cell (2 atoms): 12 s on 32 vCPUs (AMD EPYC).", "r²SCAN band edges, in the primitive cell, 2 runs (2 atoms): 7 to 19 s each on 32 vCPUs (AMD EPYC).", "HSE06 relaxation, in the main cell, 2 runs: 10 to 13 s each on one H100.", "r²SCAN single point, in the main cell on 2×2×2 k-points, 4 runs: 7 to 8 s each on one H100.", "r²SCAN single point, in the main cell: 4 s on one H100.", "r²SCAN relaxation, in the large cell, 2 runs: 13 to 17 s each on one H100."]}